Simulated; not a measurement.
{"step": "Si3H8* → SiH3SiH2* + SiH3*", "face": "PtSi(011)", "about": "Part of a network of reactions for the thermal atomic layer deposition of PtSi on itself. The slab was cut from the crystal at rev-vdW-DF2's lattice (a = 5.657, b = 3.626, c = 5.967 Å), and is 8.2 Å thick, with its lowest 50% of atoms held and Si outermost. In rev-vdW-DF2 it had the lowest surface energy of 37 endings of 9 low-index faces that aren't polar, each in its smallest cell, at chemical potentials midway between those of the film's equilibria with its two neighbouring solids. In rev-vdW-DF2's tests of this slab with Cl, CO and an adatom, a finer k-mesh than the energies' moved an energy of adsorption by up to 0.02 eV (1.4%), and more held layers by 0.11 eV (9.7%), where the percentages are of those energies' mean size.", "method": "Plane-wave PAW DFT in our DFT code. rev-vdW-DF2 made the structures and vibrations, from starts that learned potentials proposed, and r²SCAN+rVV10, optB88-vdW and RPBE are single points on those structures. optB88-vdW is close kin to rev-vdW-DF2, so their agreement shows little, and RPBE has no dispersion, so it binds large fragments too weakly. A star marks what is adsorbed. Each fragment is alone in its cell on a clean face, where a film that grows is crowded and rough. Energies are electronic, with no zero-point energy unless they say so. The slab is Pt48Si48, with its lowest 48 atoms held, in a cell of 1.58 nm² by 27.5 Å, with a dipole correction. Its k-mesh is 2×2 shifted for structures and 2×2 shifted for energies, which are extrapolated from a Gaussian smearing of 0.2 eV. Each energy had a search for lower electronic states. rev-vdW-DF2's also tested for a magnet, and the other methods have spin only where it found one. Wavenumbers are with the slab held still, so by the reduced mass the stretch of a bond to one of its atoms is too low, by up to about half where that atom is much the lighter. Reactants and products are each at their lowest found, and apart, from runs that aren't among those timed here. For a metal complex that any cycle doses, a whole silane, H2, O2, O3 and N2O, that is only among the forms in which it lands from the gas. Free molecules and solids were relaxed in rev-vdW-DF2 too, in cells and meshes of their own, and each method has one cutoff for them and the slab. Atoms count as bonded within 1.22 times the sum of their covalent radii plus 0.1 Å, and hollows of different stacking aren't told apart.", "search": "The learned potential PET-MAD began 18 scans and 40 guesses with the bonds half made, and refined the lowest, which it also tried at 24 other places. Another learned potential climbed from 32 copies of the lowest tops. DFT tried 3 of the lowest paths, and a lower one may exist. Moves between sites and conformers are taken to be faster than the step. One calculator jumped between all these structures, which is the likely cause of any warning on its trajectory's energy.", "known_errors": ["Against 15 barriers of small molecules on Ru, Rh, Ir and NiAl, derived from measurements (three are those of functionals that match molecular beams, one of them RPBE), the mean absolute error was 0.41 eV (46% of the mean size) in rev-vdW-DF2, 0.50 (55%) in r²SCAN+rVV10, 0.35 (39%) in optB88-vdW and 0.16 (18%) in RPBE. On average rev-vdW-DF2 put the 7 from the gas 0.56 eV (77%) too low, the 5 splittings on the surface 0.29 eV (31%) too low and the 3 recombinations 0.28 eV (22%) too high. In rev-vdW-DF2, 29 differences between them of over 0.2 eV (0.87 on average) were 58% off, and 86% had the right sign. So rev-vdW-DF2 missed our pass mark (0.2 eV and 25%, with differences under 50% off and 85% right in sign). RPBE met it. Trends between faces are barely tested. No measured case had a halogen, a precursor or a large ligand, or was on Mo or a silicide.", "A random 162 steps were searched again on PET-MAD alone, about three times as hard and from another seed. In rev-vdW-DF2 its top was over 0.1 eV lower (about 14% of a typical barrier) in 24, and that much higher in 11. Only 10 of the lower ones were converged saddles that lead to the products, and those were at most 0.5 eV lower.", "As a test of the program alone, VASP made r²SCAN+rVV10 single points on the same structures for 1099 steps of smaller fragments without spin. Its barriers differed from our DFT code's by a mean 0.004 eV (0.6% of their mean size), and by at most 0.03."], "outcome": "The top is a saddle that was converged on DFT's forces, with a negative curvature along its mode. DFT relaxations from its two sides gave the structures before and after it. Those could stop at 0.05 eV/Å, so either may be a shelf and no true minimum.", "top_above_the_reactants_eV": {"rev-vdW-DF2": 0.59, "r²SCAN+rVV10": 0.54, "optB88-vdW": 0.68, "RPBE": 0.85, "range": "0.31 eV, 47% of their mean size (0.14 eV without RPBE)"}, "top_above_the_free_molecule_eV": {"rev-vdW-DF2": 0.11, "r²SCAN+rVV10": 0.02, "optB88-vdW": 0.09, "RPBE": 1.15, "range": "1.13 eV, 330% of their mean size (0.09 eV without RPBE)", "signs": "too near zero to tell"}, "reaction_energy_eV": {"rev-vdW-DF2": -1.57, "r²SCAN+rVV10": -1.86, "optB88-vdW": -1.52, "RPBE": -1.52, "range": "0.34 eV, 21% of their mean size (0.34 eV without RPBE)", "signs": "agree"}, "rates": {"about": "By transition-state theory, at kT/h over the highest in free energy of the top and the two sides, with no tunnelling, diffusion or count of equivalent paths. Where two fragments meet, a constant is per site, and is to be multiplied by both coverages. The adsorbate's atoms vibrate harmonically on a rigid slab, with imaginary modes and those under 50 cm⁻¹ raised to that, which understates the entropy of what is loosely bound.", "°C": [200, 300, 400], "forward": {"rev-vdW-DF2_zero_point_change_to_the_top_eV": -0.05, "rev-vdW-DF2_prefactor_over_the_top_at_300_°C_per_s": "1.7e+12", "log10_rate_constant_per_s": {"rev-vdW-DF2": [6.4, 7.5, 8.2], "r²SCAN+rVV10": [7.0, 7.9, 8.6], "optB88-vdW": [5.5, 6.7, 7.5], "RPBE": [3.6, 5.2, 6.2], "range": [3.4, 2.7, 2.4], "range_without_RPBE": [1.5, 1.2, 1.1]}}, "backward": {"rev-vdW-DF2_zero_point_change_to_the_top_eV": -0.05, "rev-vdW-DF2_prefactor_over_the_top_at_300_°C_per_s": "5.4e+12", "log10_rate_constant_per_s": {"rev-vdW-DF2": [-9.8, -5.8, -3.0], "r²SCAN+rVV10": [-12.3, -7.9, -4.8], "optB88-vdW": [-10.2, -6.2, -3.3], "RPBE": [-12.0, -7.7, -4.6], "range": [2.5, 2.1, 1.8], "range_without_RPBE": [2.5, 2.1, 1.8]}}, "from_the_gas": {"about": "Of an ideal gas that is trapped at every collision, and then either leaves or takes this step, on 15 sites a nm².", "collisions_per_site_and_s_at_10_Pa": [8400.0, 7600.0, 7000.0], "log10_chance_per_collision": {"rev-vdW-DF2": [-5.4, -5.1, -4.8], "r²SCAN+rVV10": [-4.5, -4.3, -4.2], "optB88-vdW": [-5.2, -4.9, -4.7], "RPBE": [-16.5, -14.2, -12.6], "range": [12.0, 9.9, 8.4], "range_without_RPBE": [0.9, 0.8, 0.6]}}}, "in_rev-vdW-DF2": {"apart": {"Si3H8*": "no bond to the slab", "SiH3SiH2*": "Si to 1 Si", "SiH3*": "Si to 1 Si"}, "along_the_path": {"before": {"eV_against_the_top_on_the_structures_mesh": -0.57, "parting_Si5–Si8_Å": 2.36, "bonded": "no bond to the slab"}, "top": {"eV_against_the_top_on_the_structures_mesh": 0.0, "parting_Si5–Si8_Å": 2.57, "bonded": "Si to 1 Si"}, "after": {"eV_against_the_top_on_the_structures_mesh": -1.67, "parting_Si5–Si8_Å": 3.86, "bonded": "Si to 1 Si; Si to 1 Pt"}}, "at_the_top": {"bonds_to_the_slab_Å": {"Si5–Si(s)": [2.52]}, "own_bonds_Å": {"Si1–H2": 1.5, "Si1–H3": 1.5, "Si1–H4": 1.49, "Si1–Si5": 2.37, "Si5–H6": 1.49, "Si5–H7": 1.52, "Si5–Si8": 2.57, "Si8–H9": 1.5, "Si8–H10": 1.5, "Si8–H11": 1.5}, "bader_charge_e": 0.07, "bader_charges_e": {"Si1": 1.98, "Si5": 1.18, "Si8": 1.96}, "work_function_eV": {"clean": 5.07, "with_it": 4.89}, "largest_move_of_a_slab_atom_Å": 0.05, "wavenumbers_cm-1": "253i 34 45 54 76 101 126 134 190 223 310 343 405 453 463 492 627 703 760 812 848 865 894 901 922 1960 2026 2115 2126 2139 2145 2147 2158", "structure_Å": "Si1 0.00 0.00 2.78; H2 -1.33 -0.66 2.60; H3 0.48 -0.22 4.18; H4 0.97 -0.57 1.81; Si5 -0.31 2.32 2.44; H6 0.95 3.12 2.39; H7 -0.91 2.60 3.81; Si8 -2.39 3.82 2.19; H9 -3.13 4.62 1.16; H10 -3.33 2.75 2.66; H11 -2.01 4.76 3.28; Si(s) -0.87 2.20 -0.01"}}, "notes": ["Si3H8* is taken as it lands from the gas, with no full bond from its Si to the slab. A form with one may be much lower, and may be the one in which it lands on another face.", "In RPBE the reactant lies above the free molecule at this structure, so that method's rates here mean little."], "run_times": ["a search for a fragment's poses with the learned potential PET-MAD (107 atoms): 632 s on 16 vCPUs (AMD EPYC).", "a search for a step's saddles with the learned potential PET-MAD (107 atoms): 4,159 s on 16 vCPUs (Intel Xeon).", "rev-vdW-DF2 search for a saddle and its ends in our DFT code, with the learned potential PET-MAD choosing the steps, 3 runs (107 atoms): 645 to 7,592 s each on 16 vCPUs (AMD EPYC).", "rev-vdW-DF2 relaxation of a slab in our DFT code (96 atoms): 43 s on 16 vCPUs (AMD EPYC).", "rev-vdW-DF2 single point on a slab in our DFT code, with a search for lower electronic states, 3 runs (96 to 107 atoms): 36 to 480 s each on 16 vCPUs (AMD EPYC, Intel Xeon).", "r²SCAN+rVV10 single point on a slab in our DFT code, with a search for lower electronic states, 2 runs (96 to 107 atoms): 139 to 682 s each on 16 vCPUs (AMD EPYC, Intel Xeon).", "optB88-vdW single point on a slab in our DFT code, with a search for lower electronic states, 2 runs (96 to 107 atoms): 39 to 50 s each on 16 vCPUs (AMD EPYC).", "RPBE single point on a slab in our DFT code, with a search for lower electronic states, 2 runs (96 to 107 atoms): 25 to 34 s each on 16 vCPUs (AMD EPYC).", "searches for saddles and their ends with a learned potential, and not DFT (107 atoms): 7 s on one shared H100.", "rev-vdW-DF2 relaxation of a held top in our DFT code, with the learned potential PET-MAD choosing the steps (107 atoms): 92 s on 16 vCPUs (AMD EPYC).", "rev-vdW-DF2 force constants of an adsorbate by finite differences in our DFT code, 2 runs (107 atoms): 503 to 1,310 s each on 16 vCPUs (AMD EPYC)."]}